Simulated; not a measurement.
{"material": "amorphous Hf₀.₉Al₀.₁O₁.₉₅ on monolayer WSe₂", "family": "amorphous insulators on monolayer channels", "design": {"channel": "WSe2", "host": "Hf", "guest": "Al", "share": 0.1, "nitrogen": 0}, "what": "one periodic stack of amorphous Hf₀.₉Al₀.₁O₁.₉₅ and monolayer WSe₂, with two interfaces", "formula": "Al4Hf36W12H8O82Se24", "method": "A stack is periodic, with one perfect trigonal prismatic sheet of 12 formula units between the two faces of a film of the insulator. The film was melted and quenched alone by the learned potential PET-MAD, with every mass set to 25 u, and four hydrogens on each face, which extra anions balance (two H₂O in an oxide). Restraints kept it within 21 Å, the anions apart, and each hydrogen on an anion near its face. That potential, with D3's dispersion, laid the sheet on the film and set the stack's height. Then r²SCAN+rVV10 relaxed its atoms for up to about eight steps at Γ, and r²SCAN at one other k-point lined up the sheet and the film's middle by the potentials at their atoms. The insulator's edges are medians over 6 cells of the glass alone, which PET-MAD quenched and r²SCAN relaxed. They are from PBE0 with 1/ε∞ of exact exchange, in one snapshot of PET-MAD's zero-point and 300 K vibrations. The sheet is cut from the 2H crystal, as r²SCAN+rVV10 relaxes that. Its edges are the free sheet's in HSE06, each moved as spin–orbit coupling moves r²SCAN's. The code is our DFT code, but for the crystal, the spin–orbit shifts and the glass's ε∞, which are VASP's.", "check_against_measurements": {"summary": "This method failed its check, against 20 barriers for holes by photoemission on MoS₂ and WS₂ of one or more layers. A change of insulator was 1.31 eV off (root mean square), where 0.5 was allowed and predicting no change gives 1.28. The values were 1.0 eV off, and the worst, one each of TiO₂ and ZnO, 2.5 eV. Three changes of channel on silica were 0.95 eV off, against 0.57. Six conduction edges by internal photoemission were from 0.4 eV too low to 1.4 eV too high. These figures are from before hydrogen was tethered to the anions in the melt. The channel's gap, which the barrier for electrons subtracts, is unchecked, as are the density, the permittivity and the bonds.", "properties": {}}, "caveats": ["The barriers rest on the dipoles of the film's faces, which the potential and the assumed amount of hydrogen set, and the standard errors leave that out. The potential feels no long-range field, and nothing keeps a film unpolarised. So a stack's barriers are for the film's middle, between faces whose own can differ by 2 eV. An insulator that is grown on a sheet may meet it quite differently, and its screening of the sheet's gap isn't included.", "A stack has a gap if r²SCAN gives it over 0.3 eV at its one k-point. The others are averaged in, and the mean is unsound if they are the majority.", "By our own rule, a cell is partly crystallised if its cations' strongest Bragg peak is over half a perfect crystal's. Glassy ones have 0.15 to 0.4 of it, and some lie between.", "The hybrid's gaps of these glasses can miss those of real films by about 2 eV either way. Silica's is 9.9 eV against a measured 8.9 (Afanas'ev and Stesmans, 2000).", "The quick quench leaves defects in some films, such as molecules of water, or silicon with under four anions."], "this_stack": {"electron_barrier_ev": 1.543, "hole_barrier_ev": 2.762, "r2scan_gap_at_one_k_point_ev": 2.301}, "mean_of_all_stacks": {"electron_barrier_ev": 1.352, "hole_barrier_ev": 2.952, "percent_with_a_gap": 100.0}, "partly_crystallised": false, "strongest_bragg_peak_of_the_cations": 0.303, "closest_pair_across_without_hydrogen": {"atoms": "Se–O", "angstrom": 2.95}, "hydrogens_on_no_anion": 0, "oxygens_with_two_or_more_hydrogens": 0, "quench_ps": 13.8, "structure_from_learned_potential": {"lattice_angstrom": [[11.424, 0.0, 0.0], [-5.712, 9.894, 0.0], [0.0, 0.0, 25.059]], "sites_fractional": [["W", 0.1603, 0.6583, 0.0602], ["Se", 0.8273, 0.3247, 0.9945], ["Se", 0.8273, 0.3255, 0.1267], ["W", 0.3265, 0.9916, 0.0608], ["Se", 0.9943, 0.6575, 0.9932], ["Se", 0.994, 0.6588, 0.1265], ["W", 0.1604, 0.1586, 0.0601], ["Se", 0.8273, 0.8255, 0.9935], ["Se", 0.8291, 0.8253, 0.1245], ["W", 0.3267, 0.4916, 0.0599], ["Se", 0.994, 0.1587, 0.9937], ["Se", 0.994, 0.1586, 0.1265], ["W", 0.4931, 0.8243, 0.0606], ["Se", 0.1605, 0.492, 0.9935], ["Se", 0.1607, 0.4919, 0.1266], ["W", 0.4929, 0.3252, 0.0608], ["Se", 0.1616, 0.9926, 0.9936], ["Se", 0.1592, 0.9914, 0.1262], ["W", 0.6596, 0.6576, 0.0597], ["Se", 0.327, 0.3249, 0.9937], ["Se", 0.3261, 0.3253, 0.1267], ["W", 0.8278, 0.9929, 0.0601], ["Se", 0.4934, 0.6588, 0.9936], ["Se", 0.4935, 0.6574, 0.1262], ["W", 0.6598, 0.1582, 0.061], ["Se", 0.3276, 0.8256, 0.9941], ["Se", 0.3267, 0.8248, 0.127], ["W", 0.8277, 0.4923, 0.0602], ["Se", 0.4926, 0.1583, 0.9952], ["Se", 0.4932, 0.1588, 0.1273], ["W", 0.9954, 0.8246, 0.0593], ["Se", 0.6601, 0.4906, 0.9941], ["Se", 0.6607, 0.4927, 0.1266], ["W", 0.9945, 0.3254, 0.0602], ["Se", 0.66, 0.9909, 0.9949], ["Se", 0.6608, 0.9914, 0.1268], ["O", 0.734, 0.1474, 0.4563], ["O", 0.7421, 0.2522, 0.6145], ["O", 0.8297, 0.466, 0.6945], ["Hf", 0.0706, 0.5083, 0.4643], ["O", 0.2236, 0.2969, 0.581], ["O", 0.7554, 0.9665, 0.336], ["O", 0.1432, 0.3266, 0.4763], ["O", 0.015, 0.5074, 0.6059], ["Hf", 0.2206, 0.8444, 0.5154], ["O", 0.6228, 0.7137, 0.5594], ["O", 0.0172, 0.4816, 0.7619], ["O", 0.4576, 0.0299, 0.8016], ["Hf", 0.6374, 0.5947, 0.815], ["O", 0.1863, 0.2828, 0.3155], ["O", 0.2128, 0.7693, 0.5871], ["Hf", 0.5708, 0.7492, 0.6398], ["Hf", 0.459, 0.1648, 0.7497], ["O", 0.3986, 0.6881, 0.5955], ["O", 0.679, 0.9416, 0.6127], ["O", 0.2158, 0.7847, 0.3649], ["O", 0.8395, 0.1135, 0.8299], ["Al", 0.188, 0.1253, 0.3073], ["Hf", 0.1589, 0.3441, 0.393], ["Hf", 0.6732, 0.4965, 0.6735], ["O", 0.8919, 0.5138, 0.4199], ["O", 0.9192, 0.122, 0.5431], ["Hf", 0.3641, 0.3212, 0.6443], ["Hf", 0.3641, 0.7492, 0.3891], ["O", 0.6803, 0.7641, 0.2357], ["O", 0.5595, 0.0445, 0.2619], ["Hf", 0.0376, 0.1532, 0.6105], ["O", 0.1451, 0.3392, 0.8591], ["O", 0.2117, 0.5463, 0.4023], ["O", 0.2797, 0.0237, 0.7166], ["Hf", 0.874, 0.655, 0.4609], ["O", 0.7206, 0.7849, 0.8234], ["O", 0.1643, 0.1679, 0.672], ["Al", 0.2832, 0.3488, 0.5145], ["Hf", 0.2535, 0.9311, 0.6418], ["O", 0.0205, 0.1406, 0.4017], ["Hf", 0.4348, 0.8771, 0.7477], ["O", 0.497, 0.9627, 0.3968], ["O", 0.5448, 0.1933, 0.4584], ["O", 0.8346, 0.962, 0.4608], ["O", 0.2658, 0.9935, 0.4482], ["Hf", 0.4365, 0.6852, 0.5147], ["O", 0.7108, 0.5522, 0.752], ["O", 0.4311, 0.515, 0.6693], ["Hf", 0.6406, 0.5474, 0.5407], ["O", 0.7918, 0.5524, 0.8444], ["O", 0.9782, 0.3393, 0.4112], ["O", 0.3553, 0.8012, 0.472], ["O", 0.0547, 0.6745, 0.4894], ["O", 0.9264, 0.361, 0.5086], ["O", 0.6224, 0.1302, 0.8972], ["Hf", 0.3009, 0.3617, 0.8188], ["O", 0.5661, 0.0829, 0.7072], ["Hf", 0.3303, 0.5734, 0.7272], ["O", 0.3422, 0.8486, 0.6779], ["Hf", 0.8329, 0.9633, 0.7807], ["Hf", 0.1307, 0.0644, 0.7421], ["Hf", 0.7754, 0.9129, 0.5403], ["O", 0.5965, 0.8922, 0.5105], ["Hf", 0.7292, 0.3204, 0.4212], ["O", 0.3605, 0.1436, 0.6168], ["O", 0.2403, 0.1352, 0.243], ["O", 0.5092, 0.7626, 0.7108], ["O", 0.6795, 0.613, 0.4611], ["O", 0.4735, 0.672, 0.4304], ["Hf", 0.1633, 0.9157, 0.3822], ["O", 0.1921, 0.5382, 0.6673], ["O", 0.5817, 0.3817, 0.3997], ["Al", 0.2088, 0.6118, 0.5995], ["O", 0.4158, 0.0156, 0.5353], ["O", 0.4379, 0.5021, 0.5141], ["O", 0.1999, 0.3905, 0.7583], ["Hf", 0.735, 0.112, 0.6708], ["Hf", 0.5334, 0.0103, 0.4755], ["O", 0.5009, 0.3251, 0.6994], ["Hf", 0.6229, 0.0356, 0.3334], ["O", 0.0597, 0.8304, 0.6593], ["O", 0.8417, 0.2517, 0.7323], ["Hf", 0.9846, 0.4198, 0.6836], ["O", 0.2187, 0.57, 0.5255], ["O", 0.7451, 0.4571, 0.5081], ["O", 0.4507, 0.5386, 0.7857], ["O", 0.7287, 0.736, 0.3679], ["O", 0.3409, 0.231, 0.5017], ["Hf", 0.8839, 0.934, 0.3847], ["O", 0.9584, 0.2422, 0.6481], ["O", 0.7939, 0.5553, 0.6028], ["Hf", 0.6195, 0.7492, 0.3078], ["Hf", 0.0012, 0.3015, 0.8035], ["O", 0.9781, 0.8275, 0.4184], ["O", 0.6132, 0.932, 0.7974], ["Al", 0.3361, 0.1132, 0.5486], ["O", 0.0467, 0.9747, 0.3322], ["O", 0.637, 0.2872, 0.788], ["O", 0.8525, 0.3369, 0.837], ["O", 0.3106, 0.7001, 0.7759], ["O", 0.7808, 0.9865, 0.7098], ["O", 0.7233, 0.6967, 0.6574], ["O", 0.9165, 0.9477, 0.6046], ["O", 0.347, 0.3672, 0.4119], ["O", 0.5374, 0.4178, 0.6004], ["O", 0.3029, 0.198, 0.7891], ["O", 0.1726, 0.9659, 0.5562], ["O", 0.8556, 0.7484, 0.5338], ["Hf", 0.8242, 0.4482, 0.7799], ["O", 0.4815, 0.8053, 0.3223], ["Hf", 0.9016, 0.7681, 0.6157], ["O", 0.9674, 0.9016, 0.7606], ["Hf", 0.8383, 0.4074, 0.5693], ["O", 0.027, 0.1456, 0.7742], ["Hf", 0.9229, 0.181, 0.4667], ["Hf", 0.4002, 0.2173, 0.424], ["O", 0.4868, 0.4411, 0.8675], ["O", 0.4912, 0.5596, 0.3265], ["O", 0.7026, 0.2262, 0.354], ["O", 0.2988, 0.1153, 0.3558], ["Hf", 0.5387, 0.5443, 0.4013], ["Hf", 0.6744, 0.1397, 0.8235], ["H", 0.5032, 0.9651, 0.2412], ["H", 0.2592, 0.3512, 0.2941], ["H", 0.3064, 0.1107, 0.2333], ["H", 0.7452, 0.7876, 0.2075], ["H", 0.8101, 0.5319, 0.8796], ["H", 0.5966, 0.8637, 0.824], ["H", 0.6971, 0.1867, 0.9204], ["H", 0.5039, 0.3968, 0.8967]]}, "structure_after_r2scan": {"lattice_angstrom": [[11.424, 0.0, 0.0], [-5.712, 9.894, 0.0], [0.0, 0.0, 25.059]], "sites_fractional": [["W", 0.1517, 0.6354, 0.0585], ["Se", 0.8196, 0.3033, 0.9933], ["Se", 0.8188, 0.3029, 0.1253], ["W", 0.3178, 0.9696, 0.059], ["Se", 0.9855, 0.6352, 0.9914], ["Se", 0.9857, 0.6365, 0.1251], ["W", 0.1509, 0.1352, 0.0586], ["Se", 0.8186, 0.8032, 0.9915], ["Se", 0.82, 0.8027, 0.1232], ["W", 0.3183, 0.4697, 0.0581], ["Se", 0.9852, 0.1363, 0.9915], ["Se", 0.9853, 0.1357, 0.1256], ["W", 0.4856, 0.8025, 0.0586], ["Se", 0.1516, 0.4692, 0.9915], ["Se", 0.1525, 0.4695, 0.1254], ["W", 0.4844, 0.3025, 0.0593], ["Se", 0.1527, 0.9699, 0.9914], ["Se", 0.1506, 0.9685, 0.1252], ["W", 0.6507, 0.6354, 0.058], ["Se", 0.3178, 0.3019, 0.992], ["Se", 0.3172, 0.3028, 0.1252], ["W", 0.8187, 0.9705, 0.0584], ["Se", 0.4847, 0.6363, 0.9913], ["Se", 0.4847, 0.6353, 0.125], ["W", 0.6505, 0.1352, 0.0591], ["Se", 0.3187, 0.8032, 0.9921], ["Se", 0.3186, 0.8024, 0.1252], ["W", 0.8187, 0.4702, 0.0589], ["Se", 0.4835, 0.136, 0.9929], ["Se", 0.4842, 0.1358, 0.126], ["W", 0.9867, 0.8025, 0.0577], ["Se", 0.6512, 0.4682, 0.9921], ["Se", 0.6518, 0.4703, 0.1254], ["W", 0.9865, 0.3026, 0.0588], ["Se", 0.6517, 0.9694, 0.9921], ["Se", 0.6517, 0.969, 0.1256], ["O", 0.7372, 0.1588, 0.4602], ["O", 0.7519, 0.2649, 0.6168], ["O", 0.832, 0.4739, 0.6954], ["Hf", 0.0711, 0.5175, 0.464], ["O", 0.2257, 0.3022, 0.5814], ["O", 0.7557, 0.9726, 0.3359], ["O", 0.1453, 0.33, 0.4766], ["O", 0.0179, 0.5169, 0.6065], ["Hf", 0.2228, 0.8514, 0.5159], ["O", 0.6257, 0.7197, 0.5604], ["O", 0.0206, 0.4845, 0.761], ["O", 0.4596, 0.0357, 0.8017], ["Hf", 0.6405, 0.6002, 0.8167], ["O", 0.1905, 0.29, 0.3162], ["O", 0.2165, 0.7763, 0.5873], ["Hf", 0.5745, 0.7545, 0.641], ["Hf", 0.4611, 0.1717, 0.751], ["O", 0.4016, 0.6947, 0.5966], ["O", 0.6817, 0.9482, 0.613], ["O", 0.2171, 0.7919, 0.3678], ["O", 0.8444, 0.1191, 0.8297], ["Al", 0.1895, 0.1316, 0.307], ["Hf", 0.1609, 0.3521, 0.3935], ["Hf", 0.6748, 0.5026, 0.6746], ["O", 0.8941, 0.5213, 0.421], ["O", 0.9224, 0.1278, 0.5437], ["Hf", 0.3659, 0.3273, 0.6451], ["Hf", 0.3669, 0.7568, 0.39], ["O", 0.677, 0.7704, 0.2354], ["O", 0.5582, 0.0538, 0.263], ["Hf", 0.0404, 0.1574, 0.6111], ["O", 0.1487, 0.3441, 0.8593], ["O", 0.2132, 0.5533, 0.4029], ["O", 0.2839, 0.0306, 0.7166], ["Hf", 0.8753, 0.6635, 0.4613], ["O", 0.7225, 0.7904, 0.8239], ["O", 0.1674, 0.1721, 0.6724], ["Al", 0.2852, 0.3547, 0.5152], ["Hf", 0.2573, 0.938, 0.6423], ["O", 0.0192, 0.1486, 0.4009], ["Hf", 0.4343, 0.8815, 0.7484], ["O", 0.5028, 0.9685, 0.3981], ["O", 0.5429, 0.1963, 0.457], ["O", 0.8361, 0.9698, 0.4608], ["O", 0.2635, 0.9996, 0.4488], ["Hf", 0.4383, 0.6914, 0.5159], ["O", 0.7097, 0.5579, 0.7527], ["O", 0.4383, 0.5235, 0.6701], ["Hf", 0.6416, 0.5525, 0.5412], ["O", 0.7952, 0.558, 0.8452], ["O", 0.9804, 0.3472, 0.4127], ["O", 0.3581, 0.8098, 0.4728], ["O", 0.0546, 0.6823, 0.4911], ["O", 0.9331, 0.3713, 0.51], ["O", 0.6258, 0.133, 0.8953], ["Hf", 0.3065, 0.3684, 0.82], ["O", 0.5677, 0.0865, 0.7074], ["Hf", 0.3332, 0.5786, 0.7282], ["O", 0.3417, 0.8516, 0.6785], ["Hf", 0.8366, 0.9685, 0.7809], ["Hf", 0.1346, 0.07, 0.7431], ["Hf", 0.7778, 0.9192, 0.5407], ["O", 0.599, 0.8975, 0.511], ["Hf", 0.7298, 0.3271, 0.4228], ["O", 0.365, 0.1515, 0.6173], ["O", 0.2419, 0.1359, 0.2431], ["O", 0.5095, 0.769, 0.7109], ["O", 0.6809, 0.6211, 0.4619], ["O", 0.4739, 0.6785, 0.4314], ["Hf", 0.1635, 0.9231, 0.3827], ["O", 0.1945, 0.5413, 0.6676], ["O", 0.5838, 0.3902, 0.4005], ["Al", 0.2121, 0.6186, 0.6006], ["O", 0.419, 0.0239, 0.5358], ["O", 0.4395, 0.5084, 0.5149], ["O", 0.2053, 0.3946, 0.7588], ["Hf", 0.7362, 0.1153, 0.6714], ["Hf", 0.5369, 0.0171, 0.4766], ["O", 0.5023, 0.3303, 0.6997], ["Hf", 0.6239, 0.0416, 0.3333], ["O", 0.0633, 0.8375, 0.6596], ["O", 0.842, 0.2553, 0.7321], ["Hf", 0.9841, 0.4234, 0.6831], ["O", 0.2216, 0.5783, 0.5259], ["O", 0.7447, 0.4609, 0.5081], ["O", 0.454, 0.5465, 0.7874], ["O", 0.7286, 0.7423, 0.3683], ["O", 0.3445, 0.2382, 0.5022], ["Hf", 0.8856, 0.9423, 0.3846], ["O", 0.9619, 0.2459, 0.6488], ["O", 0.7953, 0.5615, 0.6028], ["Hf", 0.6201, 0.7563, 0.308], ["Hf", 0.0067, 0.307, 0.8037], ["O", 0.9775, 0.8343, 0.4181], ["O", 0.6167, 0.9378, 0.7965], ["Al", 0.3395, 0.1211, 0.5493], ["O", 0.0474, 0.9827, 0.3323], ["O", 0.6418, 0.2937, 0.7866], ["O", 0.8561, 0.3421, 0.8362], ["O", 0.3102, 0.7039, 0.7763], ["O", 0.7825, 0.99, 0.71], ["O", 0.7272, 0.7035, 0.6581], ["O", 0.9185, 0.9522, 0.605], ["O", 0.3488, 0.3755, 0.4132], ["O", 0.5387, 0.4237, 0.6007], ["O", 0.3068, 0.2041, 0.79], ["O", 0.1761, 0.9736, 0.557], ["O", 0.859, 0.7543, 0.534], ["Hf", 0.8287, 0.4555, 0.7805], ["O", 0.4829, 0.813, 0.3231], ["Hf", 0.905, 0.7739, 0.6161], ["O", 0.9715, 0.9068, 0.7618], ["Hf", 0.842, 0.4165, 0.5697], ["O", 0.029, 0.151, 0.7725], ["Hf", 0.9262, 0.1884, 0.4678], ["Hf", 0.4009, 0.2251, 0.4241], ["O", 0.4911, 0.4416, 0.8676], ["O", 0.4902, 0.5674, 0.3273], ["O", 0.7042, 0.2305, 0.3562], ["O", 0.2993, 0.1222, 0.3565], ["Hf", 0.5411, 0.5526, 0.4016], ["Hf", 0.6797, 0.1458, 0.8219], ["H", 0.5082, 0.9817, 0.2381], ["H", 0.2648, 0.3604, 0.296], ["H", 0.3168, 0.1229, 0.2351], ["H", 0.7388, 0.7803, 0.2075], ["H", 0.8151, 0.5396, 0.8806], ["H", 0.6013, 0.8689, 0.8228], ["H", 0.6996, 0.1845, 0.9197], ["H", 0.5102, 0.3938, 0.8948]]}, "definitions": "The barrier for holes is the channel's valence edge less the insulator's, and that for electrons is the insulator's conduction edge less the channel's. By our own rule, the glass's valence edge passes over one filled level for every 20 anions, which in oxides usually puts it 0.2 to 0.7 eV under the highest, and with nitrogen can put it further. Its conduction edge passes over up to as many empty levels that are spread over fewer than ten atoms.", "run_times": ["r²SCAN and HSE06 on the channel in our DFT code, 2 runs (3 to 12 atoms): 24 to 45 s each on 16 vCPUs (AMD EPYC, Intel Xeon).", "melt, quench and vibrations of the glass with PET-MAD, 6 runs (103 atoms): 2,058 to 2,235 s each on 4 vCPUs (AMD EPYC).", "r²SCAN relaxation of the glass in our DFT code, 6 runs (103 atoms): 117 to 565 s each on 16 vCPUs (AMD EPYC, Intel Xeon).", "levels of the glass in our DFT code, once with HSE06 and twice with dielectric-dependent PBE0, 6 runs (103 atoms): 446 to 1,844 s each on 16 vCPUs (AMD EPYC, Intel Xeon).", "melt and quench of the film with PET-MAD, 16 runs (130 atoms): 1,021 to 3,167 s each on 4 vCPUs (AMD EPYC, Intel Xeon).", "relaxation of the sheet on the film with PET-MAD and D3, 16 runs (166 atoms): 396 to 770 s each on 4 vCPUs (AMD EPYC, Intel Xeon).", "r²SCAN+rVV10 relaxation of the stack in our DFT code, 16 runs (166 atoms): 118 to 363 s each on 16 vCPUs (AMD EPYC, Intel Xeon)."]}